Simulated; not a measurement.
{"formula": "Ti5Ta2FeCo2", "space_group": "P4/mbm", "property": "relaxed structure and formation energy", "method": {"name": "r²SCAN", "program": "dft", "known_error": "On magnetic metals in our tests, it missed measured formation enthalpies by 0.08 eV per atom and volumes by 2% on average. Its competing phases and elements may have used any of our builds. Put on one zero, their energies agreed within 0.13 meV per atom in nine of ten, but about one magnetic run in fifty ended in another state."}, "notes": ["A learned potential took the relaxation's first steps, and DFT finished it. No distortion of lower symmetry was looked for, except any that an order of spins or orbitals brings, so the crystal may be unstable against one.", "The values with spin–orbit coupling rest on a further run, with no atom moved and the spins started along c. All the others leave it out.", "The hull is built from a list of measured and predicted phases of these elements, in the same method. Most of those were relaxed by a learned potential and then loosely by DFT, which in a few left the potential's cell as it was.", "In our tests the cohesive energies of 22 transition metals missed by 0.4 eV per atom on average, and a compound carries its elements' errors in proportion.", "The states at the Fermi level are averaged over about 0.1 eV.", "A label such as Ti1 counts that element's sites, in the structure's order.", "Our list of phases has no other structure of this formula, so none was compared.", "r²SCAN puts the magnetic metals Cr, Fe and Co too low in energy beside many of their compounds, so one that has been made can seem unstable, most of all where that element is among its competing phases. In our tests, the formation energies of CoSb, Co₂P, Zr₂Co, HfCo₂, FeGe, FeSi and Cr₃Si lay about 0.1 to 0.2 eV per atom above measured ones, but those of Pt's alloys with Cr or Fe (CrPt₃, FePt, FePt₃ and Fe₃Pt) lay about as far below.", "r²SCAN can give a metal moments that are too large, or that the real one lacks, and can choose the wrong order."], "structure": {"cell": {"a": 10.044, "c": 2.984}, "sites": [["Ti", "2c", 0, 0.5, 0.5], ["Ti", "8j", 0.0553, 0.1982, 0.5], ["Ta", "4g", 0.1784, 0.6784, 0], ["Fe", "2a", 0, 0, 0], ["Co", "4g", 0.3695, 0.8695, 0]], "relaxed_in": "r²SCAN", "before_relaxation": {"source": "a calculated one from the Alexandria database", "space_group": "P4/mbm", "cell": {"a": 10.095, "c": 2.982}, "sites": [["Ti", "2c", 0, 0.5, 0.5], ["Ti", "8j", 0.0547, 0.1972, 0.5], ["Ta", "4g", 0.1779, 0.6779, 0], ["Fe", "2a", 0, 0, 0], ["Co", "4g", 0.3686, 0.8686, 0]]}}, "values": {"formation_energy_eV_per_atom": -0.104, "energy_above_hull_meV_per_atom": 111, "cohesive_energy_eV_per_atom": 5.45, "band_gap_eV": 0.0, "states_at_fermi_level_per_eV_per_atom": 0.94, "unenhanced_sommerfeld_coefficient_mJ_per_K2_per_mol_of_atoms": 2.22, "density_g_per_cm3": 8.55, "volume_Å3_per_atom": 15.05, "magnetic_order": "ferromagnetic", "kind_of_order_is_decided_in_this_method": true, "net_moment_μB_per_formula_unit": 0.34, "formation_energy_with_spin_orbit_eV_per_atom": -0.109, "band_gap_with_spin_orbit_eV": 0.0, "states_at_fermi_level_with_spin_orbit_per_eV_per_atom": 0.87, "dimensions_of_bonding": 3, "is_polar": false, "nearest_neighbours_Å": {"Ti–Co": 2.38, "Ti–Fe": 2.55, "Ta–Co": 2.71}, "neighbours": {"Ti1": "4 Co at 2.38 Å, 4 Ta at 2.94 Å and 6 Ti (2 at 2.98 and 4 at 3.08 Å)", "Ti2": "2 Co at 2.40 Å, 2 Fe at 2.55 Å, 5 Ti (2 at 2.92, 2 at 2.98 and 1 at 3.08 Å) and 4 Ta (2 at 3.04 and 2 at 3.07 Å)", "Ta": "3 Co (1 at 2.71 and 2 at 3.14 Å), 10 Ti (2 at 2.94, 4 at 3.04 and 4 at 3.07 Å) and 2 Ta at 2.98 Å", "Fe": "8 Ti at 2.55 Å [cube]", "Co": "6 Ti (2 at 2.38 and 4 at 2.40 Å), 3 Ta (1 at 2.71 and 2 at 3.14 Å) and 2 Co at 2.98 Å"}, "shortest_distances_of_other_pairs_Å": {"Fe–Fe": 2.98, "Ta–Fe": 3.69, "Fe–Co": 3.94}, "lowest_mixture_of_other_formulas": [{"formula": "Ti3FeCo2", "space_group": "P-3m1", "share_of_atoms": 0.6, "formation_energy_eV_per_atom": -0.355, "structure_is_from": "Alexandria"}, {"formula": "Ta", "space_group": "P-42_1m", "share_of_atoms": 0.2, "formation_energy_eV_per_atom": -0.01, "lies_below_the_elements_reference": true, "structure_is_from": "the Materials Project"}, {"formula": "Ti", "share_of_atoms": 0.2}], "energy_above_that_mixture_meV_per_atom": 111}, "notes_on_the_results": {"notes": ["The formation energy is relative to ω-Ti (lower in r²SCAN than its usual form), bcc Ta, ferromagnetic bcc Fe and ferromagnetic fcc Co (lower in r²SCAN than its usual form)."]}, "run_times": {"relaxation_and_ground_state": ["The learned potential PET-OMat, first guess at the structure, which DFT may not use (20 atoms): 8 s on 4 vCPUs (Intel Xeon).", "r²SCAN single point, 2 runs (20 atoms): 40 s (144 k-points, light settings) and 53 s (32 k-points, spin-polarised) on 4 vCPUs (Intel Xeon).", "r²SCAN single point, 16 runs (spin-polarised): from 18 s (20 atoms, 144 k-points, light settings) to 3.6 min (40 atoms, 144 k-points) on 16 vCPUs, summing to 22 min.", "r²SCAN relaxation, 2 runs (20 atoms, spin-polarised): 34 s (108 k-points, 8 steps) and 67 s (126 k-points, 5 steps) on 16 vCPUs.", "r²SCAN single point, 3 runs (20 atoms, spin-polarised, light settings): from 52 s (126 k-points) to 84 s (144 k-points) on 16 vCPUs (Intel Xeon), summing to 3.4 min.", "r²SCAN single point with band energies (20 atoms, 288 k-points, bands at 108 k-points, spin-polarised): 49 s on 16 vCPUs (Intel Xeon).", "r²SCAN single point with density of states (20 atoms, 90 k-points, 720-point k-mesh for the density of states, spin-polarised): 45 s on 16 vCPUs (Intel Xeon).", "r²SCAN+SOC single point with density of states (20 atoms, 90 k-points, 720-point k-mesh for the density of states): 3.3 min on 16 vCPUs (Intel Xeon).", "Together these used 8.5 vCPU-hours."]}}